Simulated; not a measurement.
{"material": "amorphous Sb₄₉Ge₁₉Te₃₂", "nominal_atomic_percent": {"Ge": 19.0, "Sb": 49.0, "Te": 32.0}, "how_its_cells_were_made": "A learned potential (a NEP) cooled 6 melts of about 100 atoms (starting temperature 1200 K) at 0.7 to 2.1 K/ps, under 0.3 GPa, and another, PET-MAD, annealed them. VASP, in r²SCAN+rVV10 without spin, then relaxed each glass's atoms and volume at 0 K. The melts were cooled under a load, which was chosen to bring six trial glasses near their measured densities. So fast a quench leaves more disorder than a real glass has, and the composition may really crystallise or unmix.", "cell": "Number 2 of 6. One cell's values scatter about the glass's.", "atoms_in_the_cell": {"Ge": 19, "Sb": 50, "Te": 33}, "structure": {"method": "A learned potential's quench, last relaxed in r²SCAN+rVV10 by our DFT code.", "cubic_cell_side_angstrom": 14.88, "positions_angstrom": {"Ge": [[10.3, 13.85, 9.69], [5.18, 6.8, 9.46], [6.19, 9.19, 2.16], [0.36, 7.6, 5.09], [8.0, 9.84, 0.61], [1.22, 4.82, 2.65], [7.57, 5.63, 1.29], [10.75, 8.08, 4.24], [4.67, 11.09, 9.79], [10.12, 5.98, 7.6], [0.64, 2.34, 2.23], [12.89, 6.75, 4.61], [0.11, 3.87, 13.2], [10.08, 11.03, 1.34], [9.24, 13.38, 1.17], [8.37, 13.72, 11.17], [11.54, 10.26, 3.24], [5.92, 3.52, 2.14], [4.54, 11.0, 2.63]], "Sb": [[11.57, 2.67, 0.17], [6.51, 10.01, 5.95], [5.42, 13.32, 3.66], [9.55, 0.46, 2.98], [13.67, 1.4, 3.92], [13.2, 8.15, 8.02], [3.38, 2.27, 4.99], [6.67, 1.08, 3.2], [12.63, 10.43, 9.69], [8.09, 10.4, 9.25], [7.87, 11.88, 4.07], [11.39, 6.15, 10.02], [5.28, 4.96, 13.3], [11.5, 8.65, 11.66], [6.44, 12.46, 8.04], [2.74, 0.71, 2.58], [8.83, 6.2, 3.73], [6.56, 7.56, 12.82], [3.75, 13.12, 6.24], [2.13, 8.51, 0.29], [12.54, 1.46, 7.38], [0.4, 11.52, 3.66], [9.29, 13.94, 5.52], [11.57, 3.23, 3.03], [12.53, 14.05, 2.49], [0.76, 7.0, 9.12], [6.99, 0.79, 6.07], [10.24, 2.27, 11.19], [12.67, 13.75, 10.9], [6.27, 14.67, 9.85], [8.45, 0.72, 13.01], [0.19, 13.23, 1.33], [14.37, 2.5, 9.35], [8.78, 11.25, 11.9], [6.49, 11.03, 13.6], [3.33, 6.21, 11.45], [12.96, 1.63, 11.67], [10.46, 11.66, 8.15], [9.9, 1.29, 8.47], [9.8, 4.91, 12.32], [0.83, 9.95, 10.9], [3.49, 3.23, 10.12], [1.92, 6.01, 6.65], [12.68, 12.23, 4.72], [6.39, 7.61, 4.29], [14.07, 5.11, 10.56], [3.69, 10.38, 5.11], [2.12, 14.36, 10.37], [14.31, 10.83, 14.75], [7.99, 4.25, 8.15]], "Te": [[2.24, 7.93, 3.3], [8.92, 7.62, 14.41], [1.22, 13.94, 5.19], [2.17, 2.12, 12.31], [3.02, 11.38, 0.6], [13.59, 9.09, 2.15], [2.31, 11.97, 8.7], [5.46, 5.22, 7.38], [6.14, 3.09, 11.29], [12.09, 5.3, 13.9], [4.77, 7.39, 0.78], [6.81, 13.51, 0.12], [0.03, 9.81, 6.44], [4.49, 13.78, 11.86], [10.78, 14.51, 14.18], [8.31, 3.25, 5.47], [4.35, 2.04, 0.56], [1.76, 5.34, 14.86], [13.77, 13.94, 8.29], [3.24, 8.95, 12.29], [4.27, 8.86, 8.16], [8.62, 3.49, 0.05], [12.12, 4.83, 6.28], [14.47, 1.65, 14.82], [9.88, 8.46, 6.69], [4.13, 4.63, 3.75], [3.49, 1.04, 8.35], [0.8, 12.26, 12.51], [13.27, 5.42, 2.38], [7.7, 6.92, 10.24], [0.88, 3.47, 5.95], [14.13, 8.15, 12.58], [11.58, 11.01, 14.03]]}}, "density": {"method": "The volume that VASP's r²SCAN+rVV10 gave after the learned potential's quench.", "known_error": "It was about 4% under the measured density in 32 chalcogenide glasses and films.", "g_per_cm3": 5.89}, "thermal_conductivity": {"method": "Calculated by the harmonic theory of Allen and Feldman, in r²SCAN+rVV10 without spin, by our plane-wave PAW DFT code. That relaxed the cell's atoms again at its volume, to 0.003 eV/Å, and found its force constants by perturbation theory, at 300 eV and Γ. They were interpolated to 4×4×4 wavevectors. The long-ranged forces of the Born charges are left out in this cell, where the filled and empty levels at that k-point, which may be a defect's, lie within 0.5 eV, and the levels there are smeared by 0.05 eV. A mode's diffusivity sums its couplings to the others by the heat flux, and we gave that sum's delta function a Gaussian's standard deviation of 0.29 meV, which is four spacings of the lower half of the modes. The modes have Bose–Einstein statistics, and the structure is frozen at every temperature. Anharmonicity, the long free paths of sound waves, any electrons' heat and a film's interfaces are left out.", "known_error": "It usually reads low, and it failed its check on changes. For about 35 chalcogenide glasses and films at room temperature, it gave a median of about 0.75 of the measured value, and 0.6 to 1.15 for eight in ten. Most bulk selenides read about 0.7, as did Ge₂Sb₂Te₅, the best-measured film, while one laboratory's films and two Te-rich glasses mostly read high. It followed the changes among bulk Ge–Ga–Se glasses, but among like tellurides it did worse than assuming none. Other temperatures are unchecked, and many such glasses soften or crystallise below 600 K.", "at_300_k_w_per_m_k": 0.155, "along_x_y_and_z_at_300_k_w_per_m_k": [0.138, 0.165, 0.162], "by_temperature_w_per_m_k": {"100 K": 0.145, "150 K": 0.151, "200 K": 0.153, "250 K": 0.154, "300 K": 0.155, "400 K": 0.156, "500 K": 0.156, "600 K": 0.156}}, "notes_on_the_results": {"remarks": ["1 of the 6 melts showed Bragg peaks at first, and ended amorphous only when cooled again, faster."]}, "run_times": ["r²SCAN+rVV10 relaxation, perturbation theory and Allen–Feldman sums in our DFT code (102 atoms): 3,166 s on 16 vCPUs (AMD EPYC)."]}